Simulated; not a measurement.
{"formula": "Na2Zn2(C2O4)3·2H2O", "space_group": "P2_1/c", "property": "orbital make-up of the electronic states", "method": {"name": "r²SCAN+rVV10, with Löwdin's projections of the states", "program": "our DFT code", "known_error": "In our tests on 61 crystals, our DFT code and VASP agreed within 0.05 eV on a centre and 1 point on a share nine times in ten, but another choice of orbitals often changes a share by 10 to 60% of itself, and typically moves a centre by 0.1 eV, or by 0.3 for an early metal's d and 0.7 for a metal's p."}, "notes": ["Our DFT code projects the states on free atoms' orbitals, made orthogonal by Löwdin's method, and our own script averages over energy, so counts and shares are approximate.", "A shell's centre is the mean energy of the middle 80% of its filled states, over all its element's atoms, and its marks are the means around their 10% and 90% points. Its count includes its share of the bonds, so a formally empty shell has one too.", "In our tests against measurement (in arXiv:1505.05245 and arXiv:2007.11150), r²SCAN put the d states of Zn and Cd 1.6 to 3.2 eV too high.", "Energies are from the valence-band top, and states are counted down to −12 eV, or −17 for Zn 3d. A shell may have gaps between its marks, so its centre is a mean and needn't be a level. Weight in a distant band can pull a mark far out, and the centre too.", "The shares of the highest filled and the lowest empty state are means over any states that are degenerate with them. Those within 0.3 eV can differ, since a flatter band nearby can outweigh that state.", "The rest of the states lies in shells that aren't named, such as most elements' outer s, or in no orbital, as between the atoms. Most metals' empty p shells aren't projected on, so their neighbours' counts and shares take in part of that weight.", "The remaining notes are on the crystal's structure and ground state.", "The gap in r²SCAN+rVV10 is typically 20 to 30% too narrow, by our tests."], "caution": "Some of these results are doubtful; see the notes after them.", "values": {"filled_shells": {"Zn 3d": {"electrons_per_atom": 10.0, "centre_eV": -3.9, "lower_mark_eV": -5.4, "upper_mark_eV": -2.0}, "H 1s": {"electrons_per_atom": 0.4, "centre_eV": -7.49, "lower_mark_eV": -8.3, "upper_mark_eV": -4.2}, "C 2p": {"electrons_per_atom": 1.9, "centre_eV": -6.47, "lower_mark_eV": -10.8, "upper_mark_eV": -2.8}, "O 2p": {"electrons_per_atom": 4.8, "centre_eV": -3.6, "lower_mark_eV": -7.5, "upper_mark_eV": -0.7}}, "shares_within_0.3_eV_of_the_valence_band_top_percent": {"O 2p": 80, "Zn 3d": 13, "C 2p": 3, "the rest": 4}, "shares_within_0.3_eV_of_the_conduction_band_bottom_percent": {"O 2p": 48, "C 2p": 47, "the rest": 5}, "shares_of_the_highest_filled_state_percent": {"O 2p": 80, "Zn 3d": 16, "C 2p": 2, "the rest": 2}, "shares_of_the_lowest_empty_state_percent": {"C 2p": 48, "O 2p": 47, "the rest": 5}}, "structure": {"cell": {"a": 5.868, "b": 15.463, "c": 6.774, "beta": 99.73}, "sites": [["Na", "4e", 0.0292, 0.1852, 0.1883], ["Zn", "4e", 0.2339, 0.0993, 0.789], ["H", "4e", 0.3295, 0.0257, 0.1425], ["H", "4e", 0.4551, 0.1185, 0.1523], ["C", "4e", 0.0063, 0.5374, 0.0761], ["C", "4e", 0.2953, 0.6506, 0.7121], ["C", "4e", 0.4471, 0.7332, 0.7444], ["O", "4e", 0.0813, 0.6626, 0.6694], ["O", "4e", 0.0982, 0.1057, 0.4837], ["O", "4e", 0.1187, 0.5251, 0.2486], ["O", "4e", 0.3144, 0.0856, 0.0932], ["O", "4e", 0.343, 0.2241, 0.7708], ["O", "4e", 0.3537, 0.698, 0.2831], ["O", "4e", 0.4016, 0.5797, 0.7308]], "relaxed_in": "r²SCAN+rVV10", "starting_structure": "a calculated one from the Materials Project"}, "ground_state": {"method": "r²SCAN+rVV10", "program": "our DFT code", "energy_above_hull_meV_per_atom": 71, "magnetic_order": "none"}, "notes_on_the_results": {"notes": ["What a shell has below the lowest energy that is counted, as in the 2s bands of N, O and F, is left out, so its count can be short. That limit may run through a band here, so the marks and centres of C 2p may depend on it."]}, "run_times": {"this_property": ["Our DFT code, r²SCAN+rVV10 single point with density of states (56 atoms, 60 k-points, 360-point k-mesh for the density of states): 2.2 min on 16 vCPUs (AMD EPYC)."]}}